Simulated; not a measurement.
{"formula": "Na3Y3PaSe8", "space_group": "R-3m", "property": "electric field gradients and quadrupole couplings", "method": {"name": "r²SCAN+rVV10", "program": "dft", "known_error": "In our tests on 74 crystals, none a known magnet or with a U, 83 quadrupole couplings lay typically 10% from the measured ones, but small ones can be far off, and in four salts with nearly degenerate d orbitals Fe's Mössbauer splittings were mostly 1.6 to 3 times too large."}, "notes": ["The gradients are for atoms at rest. Vzz is the tensor's principal value of largest size. A coupling is the size of eQVzz/h, for the isotope's tabulated quadrupole moment Q (Stone, IAEA, INDC(NDS)-0833, 2021). A site's number counts its element's sites in the structure's order.", "Spin–orbit coupling is left out, which can move the gradients at and beside Pa. In our tests it moved some heavy elements' by next to nothing, and Bi's in Bi₂Se₃ by over half.", "The gradients are those of the magnetic state, whose order, uneven filling of the orbitals or slight distortion can give a site a gradient or an asymmetry that the structure's symmetry forbids. Where it makes a site's atoms differ, the largest is given. An NQR line leaves out the hyperfine field of that order, which would split it.", "The remaining notes are on the crystal's structure and ground state.", "Few compounds of Pa have been made, so a missing competing phase is likelier than usual.", "A partly filled 5f shell has several states in r²SCAN, and a calculation can end in one that is up to 0.1 eV per atom above the lowest, with another gap and another ranking of the magnetic orders.", "r²SCAN puts the filled 5f levels of protactinium too high and the empty ones too low, so the real gap may be much wider than r²SCAN's.", "With spin–orbit coupling a gap in r²SCAN+rVV10 is usually too narrow, so it needn't be nearer the real one than the gap without.", "r²SCAN+rVV10 can choose the wrong magnetic order, or give one to a crystal that really has none."], "caution": "The crystal's structure or ground state is in some doubt; see the notes after the results.", "values": {"sites": {"Na": {"Vzz_1e21_V_per_m2": -0.082, "asymmetry": 0.22, "Vzz_axis": "at 36° to its shortest bond (to Se)", "isotope": "23Na", "quadrupole_coupling_size_MHz": 0.207, "highest_NQR_line_MHz": 0.104}, "Y": {"Vzz_1e21_V_per_m2": 1.05, "asymmetry": 0.51}, "Pa": {"Vzz_1e21_V_per_m2": null}, "Se1": {"Vzz_1e21_V_per_m2": 0.052, "asymmetry": 0.02}, "Se2": {"Vzz_1e21_V_per_m2": -3.97, "asymmetry": 0.02}}}, "structure": {"cell": {"a": 8.258, "c": 20.563}, "sites": [["Na", "9d", 0.5, 0, 0.5], ["Y", "9e", 0.5, 0, 0], ["Pa", "3a", 0, 0, 0], ["Se", "6c", 0, 0, 0.2556], ["Se", "18h", 0.1669, 0.8331, 0.0773]], "relaxed_in": "r²SCAN+rVV10", "starting_structure": "a calculated one from the Alexandria database"}, "ground_state": {"method": "r²SCAN+rVV10", "program": "dft", "energy_above_hull_meV_per_atom": 23, "magnetic_order": "antiferromagnetic", "kind_of_order_is_decided_in_this_method": false}, "notes_on_the_results": {"notes": ["In 10²¹ V/m², Vzz comes out as +8.77 (asymmetry 0.00) at Pa. That isn't given as a value, since the f shell may be partly filled, and this calculation can't be relied on for which of its orbitals are filled.", "The remaining notes are on the crystal's structure and ground state.", "The ground state's moments on protactinium are the spins alone, without the orbital moments that spin–orbit coupling brings. The real moments on protactinium, and their order, may be quite different, or they may vanish.", "The magnetic order is undecided, since the lowest states are too close to rank with confidence. The spins lie 8.3 Å or more apart and hardly couple, so they would be paramagnetic at all but the lowest temperatures.", "The gap depends on the order: in r²SCAN+rVV10 and on the same k-points, another state, with a net moment of 1.0 μB per formula unit, has a gap that is 0.05 eV narrower.", "The ground state's band edges weren't searched for again with spin–orbit coupling, so its gap with that may be too wide."]}, "run_times": {"this_property": ["r²SCAN+rVV10 single point with electric field gradients (30 atoms, 64 k-points, spin-polarised): 2.4 min on 16 vCPUs (Intel Xeon)."]}}